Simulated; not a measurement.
{"formula": "K3InPu2O9", "space_group": "P-3m1", "property": "relaxed structure and formation energy", "method": {"name": "r²SCAN", "program": "dft", "known_error": "On compounds of Pa to Cm in our tests, with or without rVV10, it missed over 50 measured formation enthalpies by 0.07 to 0.08 eV per atom and 147 volumes by 2.2% on average."}, "notes": ["A learned potential took the relaxation's first steps, and DFT finished it. No distortion of lower symmetry was looked for, except any that an order of spins or orbitals brings, so the crystal may be unstable against one.", "The values with spin–orbit coupling rest on a further run, with no atom moved and the spins started along c. All the others leave it out. With Pa to Cm we haven't tested the coupling's effect on the formation energy against measurement, and it can differ much between functionals and between programs.", "The hull is built from a list of measured and predicted phases of these elements, in the same method. Most of those were relaxed by a learned potential and then loosely by DFT, which in a few left the potential's cell as it was.", "In our tests the cohesive energies of Th to Cm missed by up to 1 eV per atom.", "The density takes Pu's mass number as 244.", "A label such as K1 counts that element's sites, in the structure's order.", "The formation energy is relative to bcc K, tetragonal In, distorted δ-Pu (not its usual form, antiferromagnetic in r²SCAN, unlike the real metal) and O₂ molecules.", "Our list of phases has no other structure of this formula, so none was compared.", "A partly filled 5f shell has several states in r²SCAN, and a calculation can end in one that is up to 0.1 eV per atom above the lowest, with another gap and another ranking of the magnetic orders.", "The moments on plutonium are the spins alone, without the orbital moment, which opposes the spin and is usually as large or larger. The real moments on plutonium, and their order, may be quite different, or they may vanish.", "Plutonium has no stable isotope, so this crystal is radioactive.", "With spin–orbit coupling a gap in r²SCAN is usually too narrow, so it needn't be nearer the real one than the gap without.", "r²SCAN can choose the wrong magnetic order, or give one to a crystal that really has none."], "structure": {"cell": {"a": 5.936, "c": 7.294}, "sites": [["K", "1a", 0, 0, 0], ["K", "2d", "1/3", "2/3", 0.3397], ["In", "1b", 0, 0, 0.5], ["Pu", "2d", "1/3", "2/3", 0.8266], ["O", "3e", 0.5, 0, 0], ["O", "6i", 0.1714, 0.8286, 0.6726]], "relaxed_in": "r²SCAN", "before_relaxation": {"source": "a calculated one from the Alexandria database", "space_group": "P-3m1", "cell": {"a": 5.982, "c": 7.361}, "sites": [["K", "1a", 0, 0, 0], ["K", "2d", "1/3", "2/3", 0.341], ["In", "1b", 0, 0, 0.5], ["Pu", "2d", "1/3", "2/3", 0.8308], ["O", "3e", 0.5, 0, 0], ["O", "6i", 0.172, 0.828, 0.6749]]}}, "values": {"formation_energy_eV_per_atom": -2.37, "energy_above_hull_meV_per_atom": 61, "cohesive_energy_eV_per_atom": 4.84, "band_gap_eV": 0.9, "gap_is_direct": false, "least_direct_gap_eV": 0.98, "density_g_per_cm3": 6.45, "volume_Å3_per_atom": 14.84, "magnetic_order": "ferrimagnetic", "kind_of_order_is_decided_in_this_method": true, "net_moment_μB_per_formula_unit": 2.0, "formation_energy_with_spin_orbit_eV_per_atom": -2.436, "band_gap_with_spin_orbit_eV": 0.63, "dimensions_of_bonding": 3, "is_polar": false, "nearest_neighbours_Å": {"Pu–O": 2.01, "In–O": 2.17, "K–O": 2.94}, "neighbours": {"K1": "12 O at 2.97 Å [KO₁₂ cuboctahedron]", "K2": "12 O (3 at 2.94, 6 at 2.97 and 3 at 3.01 Å) [KO₁₂ cuboctahedron]", "In": "6 O at 2.17 Å [InO₆ octahedron]", "Pu": "6 O (3 at 2.01 and 3 at 2.13 Å) [PuO₆ octahedron]", "O1": "2 Pu at 2.13 Å (180° apart) and 4 K (2 at 2.97 and 2 at 3.01 Å)", "O2": "1 Pu at 2.01 Å, 1 In at 2.17 Å and 4 K (1 at 2.94 and 3 at 2.97 Å)"}, "shortest_distances_of_other_pairs_Å": {"K–Pu": 3.55, "K–In": 3.62}, "lowest_mixture_of_other_formulas": [{"formula": "K2PuO4", "space_group": "I4/mmm", "share_of_atoms": 0.467, "formation_energy_eV_per_atom": -2.475, "structure_is_from": "the Materials Project"}, {"formula": "K2Pu2O7", "space_group": "P-1", "share_of_atoms": 0.367, "formation_energy_eV_per_atom": -2.639, "structure_is_by_analogy": true}, {"formula": "In2O3", "space_group": "Ia-3", "share_of_atoms": 0.167, "formation_energy_eV_per_atom": -1.851, "structure_is_from": "the Materials Project"}], "energy_above_that_mixture_meV_per_atom": 61}, "notes_on_the_results": {"notes": ["Through its 6 O, In shares corners with 6 Pu. Through its 6 O, Pu shares corners with 3 In and 3 Pu (Pu–O–Pu 180°). That count leaves out K.", "In its magnetic order, a distortion shifts atoms by up to 0.10 Å, which is averaged out in the structure that is given. Before that averaging, half of Pu has 6 O (3 at 2.03 and 3 at 2.24 Å) and half has 6 O (3 at 1.99 and 3 at 2.02 Å).", "The band gap is indirect, from M to H. Both edges of the gap belong to the majority spin. The least direct gap within one spin lies at a point near k = (0, 0.44, 0.22). r²SCAN puts the filled 5f levels of plutonium too high and the empty ones too low, so the real gap may be much wider than r²SCAN's, as it was by 1.5 to 2 eV in our tests of three dioxides. Here k is in the reciprocal axes of the conventional cell."]}, "run_times": {"relaxation_and_ground_state": ["The learned potential PET-OMat, first guess at the structure, which DFT may not use (15 atoms): 9 s on 4 vCPUs (AMD EPYC).", "r²SCAN single point, 7 runs (15 atoms): from 19 s (144 k-points, light settings) to 2.8 min (144 k-points, spin-polarised, light settings) on 4 vCPUs (Intel Xeon), summing to 8.3 min.", "r²SCAN single point, 22 runs (spin-polarised): from 20 s (30 atoms, 72 k-points, light settings) to 3.9 min (15 atoms, 100 k-points, light settings) on 16 vCPUs (Intel Xeon), summing to 27 min.", "r²SCAN relaxation, 7 runs (spin-polarised): from 77 s (15 atoms, 240 k-points, 5 steps) to 4.8 min (15 atoms, 90 k-points, 13 steps) on 16 vCPUs (Intel Xeon), summing to 20 min.", "r²SCAN single point with band energies, 2 runs (15 atoms, 240 k-points, spin-polarised): 61 s (bands at 31 k-points) and 1.7 min (bands at 77 k-points) on 16 vCPUs (Intel Xeon).", "r²SCAN single point with band energies (15 atoms, 72 k-points, bands at 16 k-points, spin-polarised): 66 s on 4 vCPUs (Intel Xeon).", "r²SCAN+SOC single point with band energies, 2 runs (15 atoms, 72 k-points): 2.1 min (bands at 16 k-points) and 7.9 min (with a search for the band edges over many further k-points) on 16 vCPUs (Intel Xeon).", "Together these used 17 vCPU-hours."]}}